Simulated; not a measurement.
{"formula": "Ba2AlPaO6", "space_group": "Fm-3m", "property": "spin–orbit splittings at the band edges", "method": {"name": "r²SCAN with spin–orbit coupling", "program": "dft", "known_error": "In our tests on 11 semiconductors with no atom heavier than tellurium, r²SCAN's split-off energies were typically 5% under the measured ones (in Carrier and Wei, arXiv:cond-mat/0403409), while its gaps are usually too narrow, and its spin splittings have had only one test against measurement (Sakano et al., arXiv:1205.3005)."}, "notes": ["The bands, and so the gap, were made self-consistent with spin–orbit coupling, with no atom moved.", "The crystal has an inversion, which with time reversal keeps every level twofold, so no band's spins are split.", "Coordinates of k are in the reciprocal axes of the conventional cell.", "The remaining notes are on the crystal's structure and ground state.", "Few compounds of Pa have been made, so a missing competing phase is likelier than usual.", "Where empty 5f levels set the gap, that in r²SCAN can be far narrower than a hybrid functional's, and we haven't tested it against measurement.", "With spin–orbit coupling a gap in r²SCAN is usually too narrow, so it needn't be nearer the real one than the gap without."], "caution": "Some of these results are doubtful; see the notes after them.", "structure": {"cell": {"a": 8.275}, "sites": [["Ba", "8c", 0.25, 0.25, 0.25], ["Al", "4a", 0, 0, 0], ["Pa", "4b", 0.5, 0.5, 0.5], ["O", "24e", 0.2365, 0, 0]], "relaxed_in": "r²SCAN", "starting_structure": "a calculated one from the Alexandria database"}, "values": {"r²SCAN_gap_without_the_coupling_eV": 3.57, "r²SCAN_gap_with_the_coupling_eV": 3.4, "valence_top_at": "near k = (0.67, 0.67, 0)", "conduction_bottom_at": "X", "valence_spin_splitting_meV": 0, "valence_spin_splitting_coefficient_α_eV_Å": 0, "conduction_spin_splitting_meV": 0, "conduction_spin_splitting_coefficient_α_eV_Å": 0}, "ground_state": {"method": "r²SCAN", "program": "dft", "energy_above_hull_meV_per_atom": 12, "magnetic_order": "none"}, "notes_on_the_results": {"notes": ["Without the coupling, the conduction edge at X has three levels within 722 meV. With it, the second pair of levels there lies 708 meV higher than the first, and the third 963 meV higher. The closest fit to one threefold level has a split-off energy of 482 meV. That doesn't count as a value, since they may be unrelated f levels of Pa.", "Without the coupling, the valence edge isn't a threefold level that lies clear of the other bands, so it gets no split-off energy."]}, "run_times": {"this_property": ["r²SCAN+SOC single point with band energies (10 atoms, 4×4×4 k-mesh, with a search for the band edges over many further k-points): 8 s on 16 vCPUs (Intel Xeon)."]}}